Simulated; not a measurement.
{"formula": "NbVCo2Sn2", "space_group": "Pm", "property": "band gap", "method": {"name": "HSE06, without phonons or spin–orbit coupling, but for the values that name the coupling", "program": "dft", "known_error": "In our tests on eight compounds of Cr, Fe, Co or Ni without moments, HSE06's gap was always wider than the measured one, by 0.5 to 2.3 eV, about as much as it lay above plain r²SCAN's."}, "notes": ["The change that spin–orbit coupling makes to the gap is from HSE06 made self-consistent with it.", "Coordinates of k are in the reciprocal axes of the conventional cell.", "The remaining notes are on the crystal's structure and ground state.", "r²SCAN puts the magnetic metals Cr, Fe and Co too low in energy beside many of their compounds, so one that has been made can seem unstable, most of all where that element is among its competing phases."], "values": {"band_gap_eV": 1.28, "gap_type": "indirect", "valence_top_at": "zone-boundary point k = (0, 0.5, 0)", "conduction_bottom_at": "zone-boundary point k = (0, 0.5, 0.5)", "least_direct_gap_eV": 1.41, "least_direct_gap_at": "zone-boundary point k = (0, 0.5, 0.5)", "band_gap_with_spin_orbit_eV": 1.28, "least_direct_gap_with_spin_orbit_eV": 1.38}, "structure": {"cell": {"a": 8.271, "b": 4.14, "c": 12.409, "beta": 109.46}, "sites": [["Nb", "1a", 0, 0, 0], ["Nb", "1a", 0.2497, 0, 0.4989], ["Nb", "1a", 0.5015, 0, 0.0016], ["Nb", "1b", 0.1246, 0.5, 0.7487], ["V", "1a", 0.7507, 0, 0.5007], ["V", "1b", 0.376, 0.5, 0.2518], ["V", "1b", 0.6264, 0.5, 0.7509], ["V", "1b", 0.8758, 0.5, 0.2502], ["Co", "1a", 0.0577, 0, 0.6221], ["Co", "1a", 0.3161, 0, 0.1291], ["Co", "1a", 0.5656, 0, 0.6245], ["Co", "1a", 0.814, 0, 0.1296], ["Co", "1b", 0.1879, 0.5, 0.3724], ["Co", "1b", 0.441, 0.5, 0.8738], ["Co", "1b", 0.686, 0.5, 0.375], ["Co", "1b", 0.9334, 0.5, 0.8737], ["Sn", "1a", 0.1256, 0, 0.25], ["Sn", "1a", 0.3802, 0, 0.7489], ["Sn", "1a", 0.6275, 0, 0.2549], ["Sn", "1a", 0.8694, 0, 0.7475], ["Sn", "1b", 0.252, 0.5, 0.0032], ["Sn", "1b", 0.5055, 0.5, 0.5006], ["Sn", "1b", 0.7515, 0.5, 0.0026], ["Sn", "1b", 0.9931, 0.5, 0.4954]], "relaxed_in": "r²SCAN", "starting_structure": "a calculated one from the Open Quantum Materials Database"}, "ground_state": {"method": "r²SCAN", "program": "dft", "energy_above_hull_meV_per_atom": 17, "band_gap_eV": 0.88, "band_gap_with_spin_orbit_eV": 0.88, "magnetic_order": "none"}, "notes_on_the_results": {"notes": ["At their nearest, the two edges' k-points lie 0.27 Å⁻¹ apart."]}, "run_times": {"this_property": ["HSE06 single point with band energies (24 atoms, 50 k-points, bands at 8 k-points): 2.3 min on 32 vCPUs (Intel Xeon).", "HSE06 single point with band energies (24 atoms, 12 k-points, bands at 1 k-point): 48 s on 16 vCPUs (Intel Xeon).", "HSE06+SOC single point with band energies (24 atoms, 12 k-points, bands at 1 k-point): 5.4 min on 32 vCPUs (Intel Xeon).", "Together these used 4.3 vCPU-hours."]}}